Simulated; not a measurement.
{"series": "Responses to fields and strains: AlN with n Mg on cation sites and n Ti on cation sites, in a cell of 48 formula units, as a film at +1% strain", "what_changes": "the number n", "about": "These values are gathered from the members' own records, and the series may have further members that aren't given here. A pair of members is compared in the methods that have both. The methods disagree on it if two put it in opposite orders, each by more than any stated margin, and it's otherwise too close to tell if one is within that margin. Signs are counted likewise. A percentage is null where the mean size is within the margin. Agreement between methods doesn't show that they're right.", "quantities": [{"quantity": "the wurtzite phase's static permittivity along c", "methods_and_checks": ["DFT, for one domain at 0 K, from structures that the learned potential PET-MAD proposed. Each functional has its own relaxations. Against measurements, the static permittivity of stress-free cells in r²SCAN+rVV10 had errors of −35 to +15% (9 values) in AlN and its alloys."], "members": [{"member": "n = 0 (Al48N48)", "r²SCAN+rVV10": 9.34, "r²SCAN": 9.35, "PBEsol": 10.02, "LDA": 9.75}, {"member": "n = 4 (Al40Mg4Ti4N48)", "r²SCAN+rVV10": 11.29, "r²SCAN": 11.3, "PBEsol": 12.21, "LDA": 11.95}, {"member": "n = 8 (Al32Mg8Ti8N48)", "r²SCAN+rVV10": 12.19, "r²SCAN": 12.18, "PBEsol": 13.21, "LDA": 12.99}], "agreement": {"margin": 0.05, "all methods": {"on_each_member's_sign": {"agree": 3, "disagree": 0}, "on_each_pair's_order": {"agree": 3, "disagree": 0}}, "r²SCAN against r²SCAN+rVV10": {"on_each_member's_sign": {"agree": 3, "disagree": 0}, "on_each_pair's_order": {"agree": 3, "disagree": 0}, "mean_difference": 0.00333, "mean_absolute_difference_as_percent_of_the_mean_size": 0.1, "mean_absolute_difference_in_changes_between_members_as_percent_of_their_mean_size": 0.7}, "PBEsol against r²SCAN+rVV10": {"on_each_member's_sign": {"agree": 3, "disagree": 0}, "on_each_pair's_order": {"agree": 3, "disagree": 0}, "mean_difference": 0.873, "mean_absolute_difference_as_percent_of_the_mean_size": 8.0, "mean_absolute_difference_in_changes_between_members_as_percent_of_their_mean_size": 11.9}, "LDA against r²SCAN+rVV10": {"on_each_member's_sign": {"agree": 3, "disagree": 0}, "on_each_pair's_order": {"agree": 3, "disagree": 0}, "mean_difference": 0.623, "mean_absolute_difference_as_percent_of_the_mean_size": 5.7, "mean_absolute_difference_in_changes_between_members_as_percent_of_their_mean_size": 13.7}}}, {"quantity": "the wurtzite phase's e33, in C/m²", "methods_and_checks": ["DFT, for one domain at 0 K, from structures that the learned potential PET-MAD proposed. Each functional has its own relaxations. Against measurements, the constants e of stress-free cells in r²SCAN+rVV10 had errors of −13 to +24% (14 values) in AlN and its alloys."], "members": [{"member": "n = 0 (Al48N48)", "r²SCAN+rVV10": 1.69, "r²SCAN": 1.65, "PBEsol": 1.78, "LDA": 1.84}, {"member": "n = 4 (Al40Mg4Ti4N48)", "r²SCAN+rVV10": 2.08, "r²SCAN": 2.02, "PBEsol": 2.2, "LDA": 2.3}, {"member": "n = 8 (Al32Mg8Ti8N48)", "r²SCAN+rVV10": 2.23, "r²SCAN": 2.14, "PBEsol": 2.34, "LDA": 2.5}], "agreement": {"margin": 0.015, "all methods": {"on_each_member's_sign": {"agree": 3, "disagree": 0}, "on_each_pair's_order": {"agree": 3, "disagree": 0}}, "r²SCAN against r²SCAN+rVV10": {"on_each_member's_sign": {"agree": 3, "disagree": 0}, "on_each_pair's_order": {"agree": 3, "disagree": 0}, "mean_difference": -0.0633, "mean_absolute_difference_as_percent_of_the_mean_size": 3.2, "mean_absolute_difference_in_changes_between_members_as_percent_of_their_mean_size": 9.3}, "PBEsol against r²SCAN+rVV10": {"on_each_member's_sign": {"agree": 3, "disagree": 0}, "on_each_pair's_order": {"agree": 3, "disagree": 0}, "mean_difference": 0.107, "mean_absolute_difference_as_percent_of_the_mean_size": 5.3, "mean_absolute_difference_in_changes_between_members_as_percent_of_their_mean_size": 5.6}, "LDA against r²SCAN+rVV10": {"on_each_member's_sign": {"agree": 3, "disagree": 0}, "on_each_pair's_order": {"agree": 3, "disagree": 0}, "mean_difference": 0.213, "mean_absolute_difference_as_percent_of_the_mean_size": 10.7, "mean_absolute_difference_in_changes_between_members_as_percent_of_their_mean_size": 22.2}}}, {"quantity": "the wurtzite phase's d33 with its plane clamped, in pm/V", "methods_and_checks": ["DFT, for one domain at 0 K, from structures that the learned potential PET-MAD proposed. Each functional has its own relaxations. Against measurements, the constants d of stress-free cells in r²SCAN+rVV10 had errors of −22 to +28% (9 values) in AlN and its alloys."], "members": [{"member": "n = 0 (Al48N48)", "r²SCAN+rVV10": 4.78, "r²SCAN": 4.65, "PBEsol": 5.5, "LDA": 5.43}, {"member": "n = 4 (Al40Mg4Ti4N48)", "r²SCAN+rVV10": 7.38, "r²SCAN": 7.12, "PBEsol": 8.63, "LDA": 8.68}, {"member": "n = 8 (Al32Mg8Ti8N48)", "r²SCAN+rVV10": 9.84, "r²SCAN": 9.31, "PBEsol": 11.53, "LDA": 12.1}], "agreement": {"margin": 0.05, "all methods": {"on_each_member's_sign": {"agree": 3, "disagree": 0}, "on_each_pair's_order": {"agree": 3, "disagree": 0}}, "r²SCAN against r²SCAN+rVV10": {"on_each_member's_sign": {"agree": 3, "disagree": 0}, "on_each_pair's_order": {"agree": 3, "disagree": 0}, "mean_difference": -0.307, "mean_absolute_difference_as_percent_of_the_mean_size": 4.2, "mean_absolute_difference_in_changes_between_members_as_percent_of_their_mean_size": 7.9}, "PBEsol against r²SCAN+rVV10": {"on_each_member's_sign": {"agree": 3, "disagree": 0}, "on_each_pair's_order": {"agree": 3, "disagree": 0}, "mean_difference": 1.22, "mean_absolute_difference_as_percent_of_the_mean_size": 16.6, "mean_absolute_difference_in_changes_between_members_as_percent_of_their_mean_size": 19.2}, "LDA against r²SCAN+rVV10": {"on_each_member's_sign": {"agree": 3, "disagree": 0}, "on_each_pair's_order": {"agree": 3, "disagree": 0}, "mean_difference": 1.4, "mean_absolute_difference_as_percent_of_the_mean_size": 19.1, "mean_absolute_difference_in_changes_between_members_as_percent_of_their_mean_size": 31.8}}}, {"quantity": "the wurtzite phase's thickness coupling kt², in %", "methods_and_checks": ["DFT, for one domain at 0 K, from structures that the learned potential PET-MAD proposed. Each functional has its own relaxations. Against measurements, the coupling of stress-free cells in r²SCAN+rVV10 had errors of −4 to +94% (7 values) in AlN and its alloys."], "members": [{"member": "n = 0 (Al48N48)", "r²SCAN+rVV10": 8.9, "r²SCAN": 8.5, "PBEsol": 10.0, "LDA": 10.4}, {"member": "n = 4 (Al40Mg4Ti4N48)", "r²SCAN+rVV10": 13.3, "r²SCAN": 12.6, "PBEsol": 15.0, "LDA": 15.9}, {"member": "n = 8 (Al32Mg8Ti8N48)", "r²SCAN+rVV10": 16.9, "r²SCAN": 15.6, "PBEsol": 18.8, "LDA": 20.8}], "agreement": {"margin": 0.15, "all methods": {"on_each_member's_sign": {"agree": 3, "disagree": 0}, "on_each_pair's_order": {"agree": 3, "disagree": 0}}, "r²SCAN against r²SCAN+rVV10": {"on_each_member's_sign": {"agree": 3, "disagree": 0}, "on_each_pair's_order": {"agree": 3, "disagree": 0}, "mean_difference": -0.8, "mean_absolute_difference_as_percent_of_the_mean_size": 6.1, "mean_absolute_difference_in_changes_between_members_as_percent_of_their_mean_size": 11.2}, "PBEsol against r²SCAN+rVV10": {"on_each_member's_sign": {"agree": 3, "disagree": 0}, "on_each_pair's_order": {"agree": 3, "disagree": 0}, "mean_difference": 1.57, "mean_absolute_difference_as_percent_of_the_mean_size": 12.0, "mean_absolute_difference_in_changes_between_members_as_percent_of_their_mean_size": 10.0}, "LDA against r²SCAN+rVV10": {"on_each_member's_sign": {"agree": 3, "disagree": 0}, "on_each_pair's_order": {"agree": 3, "disagree": 0}, "mean_difference": 2.67, "mean_absolute_difference_as_percent_of_the_mean_size": 20.5, "mean_absolute_difference_in_changes_between_members_as_percent_of_their_mean_size": 30.0}}}, {"quantity": "the wurtzite phase's C33, in GPa", "methods_and_checks": ["DFT, for one domain at 0 K, from structures that the learned potential PET-MAD proposed. Each functional has its own relaxations. Against measurements, the stiffness of stress-free cells in r²SCAN+rVV10 had errors of −16 to +14% (19 values) in AlN and its alloys."], "members": [{"member": "n = 0 (Al48N48)", "r²SCAN+rVV10": 355.0, "r²SCAN": 355.0, "PBEsol": 325.0, "LDA": 340.0}, {"member": "n = 4 (Al40Mg4Ti4N48)", "r²SCAN+rVV10": 282.0, "r²SCAN": 284.0, "PBEsol": 255.0, "LDA": 265.0}, {"member": "n = 8 (Al32Mg8Ti8N48)", "r²SCAN+rVV10": 227.0, "r²SCAN": 230.0, "PBEsol": 203.0, "LDA": 206.0}], "agreement": {"margin": 1.5, "all methods": {"on_each_member's_sign": {"agree": 3, "disagree": 0}, "on_each_pair's_order": {"agree": 3, "disagree": 0}}, "r²SCAN against r²SCAN+rVV10": {"on_each_member's_sign": {"agree": 3, "disagree": 0}, "on_each_pair's_order": {"agree": 3, "disagree": 0}, "mean_difference": 1.67, "mean_absolute_difference_as_percent_of_the_mean_size": 0.6, "mean_absolute_difference_in_changes_between_members_as_percent_of_their_mean_size": 2.3}, "PBEsol against r²SCAN+rVV10": {"on_each_member's_sign": {"agree": 3, "disagree": 0}, "on_each_pair's_order": {"agree": 3, "disagree": 0}, "mean_difference": -27.0, "mean_absolute_difference_as_percent_of_the_mean_size": 9.4, "mean_absolute_difference_in_changes_between_members_as_percent_of_their_mean_size": 4.7}, "LDA against r²SCAN+rVV10": {"on_each_member's_sign": {"agree": 3, "disagree": 0}, "on_each_pair's_order": {"agree": 3, "disagree": 0}, "mean_difference": -17.7, "mean_absolute_difference_as_percent_of_the_mean_size": 6.1, "mean_absolute_difference_in_changes_between_members_as_percent_of_their_mean_size": 4.7}}}]}